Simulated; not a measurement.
{"series": "NiCp(NO)* → Ni(Cp)* + NO* (Cp is cyclopentadienyl, C5H5) on δ-Ni₂Si(100)", "what_changes": "the layer that covers the face", "about": "These values are gathered from the members' own records, and the series may have further members that aren't given here. A pair of members is compared in the methods that have both. The methods disagree on it if two put it in opposite orders, each by more than any stated margin, and it's otherwise too close to tell if one is within that margin. Signs are counted likewise. A percentage is null where the mean size is within the margin. Agreement between methods doesn't show that they're right.", "quantities": [{"quantity": "the top above the free molecule, in eV", "methods_and_checks": ["Plane-wave PAW DFT. rev-vdW-DF2 made the structures and vibrations, from starts that learned potentials proposed, and r²SCAN+rVV10, optB88-vdW and RPBE are single points on those structures. optB88-vdW is close kin to rev-vdW-DF2, so their agreement shows little. RPBE has no dispersion, so it binds large fragments too weakly, to the slab and to each other. A star marks what is adsorbed. Energies are electronic, with no zero-point energy unless they say so. PET-MAD ran with D3 dispersion. A covered cell keeps its whole layer, and no barrier to getting through that is counted. Against 15 barriers of small molecules on Ru, Rh, Ir and NiAl, derived from measurements (three are those of functionals that match molecular beams, one of them RPBE), the mean absolute error was 0.41 eV (46% of the mean size) in rev-vdW-DF2, 0.50 (55%) in r²SCAN+rVV10, 0.35 (39%) in optB88-vdW and 0.16 (18%) in RPBE. On average rev-vdW-DF2 put the 7 from the gas 0.56 eV (77%) too low, the 5 splittings on the surface 0.29 eV (31%) too low and the 3 recombinations 0.28 eV (22%) too high. In rev-vdW-DF2, 29 differences between them of over 0.2 eV (0.87 on average) were 58% off, and 86% had the right sign. So rev-vdW-DF2 missed our pass mark (0.2 eV and 25%, with differences under 50% off and 85% right in sign). RPBE met it. Trends between faces are barely tested. No measured case had a halogen, a precursor or a large ligand, or was on Mo or a silicide. That check is of clean faces. Among spectators only two values were checked, water's binding among O on Ru and CO's barrier to burning among O on Rh (with 0.44 of a layer, against the measured 0.5), and the mean absolute error was 0.18 eV (20% of the mean size) in rev-vdW-DF2, 0.33 (37%) in r²SCAN+rVV10, 0.18 (21%) in optB88-vdW and 0.27 (30%) in RPBE. These are too few for a pass."], "members": [{"member": "none", "rev-vdW-DF2": -2.33, "r²SCAN+rVV10": -2.6, "optB88-vdW": -2.27, "RPBE": -0.9}, {"member": "N(CH3)2*, 3 in the cell, or 2.9 a nm²", "note": "Its own record lists doubts. ", "rev-vdW-DF2": -1.54, "r²SCAN+rVV10": -2.0, "optB88-vdW": -1.44, "RPBE": 0.89}, {"member": "Cl*, 4 in the cell, or 3.8 a nm²", "note": "Its own record lists doubts. ", "rev-vdW-DF2": -1.98, "r²SCAN+rVV10": -2.37, "optB88-vdW": -2.0, "RPBE": -0.05}, {"member": "I*, 5 in the cell, or 4.8 a nm²", "note": "In DFT a rough band between a minimum of the reactants and one of the products showed no saddle above both, so the top is the highest minimum on it. Its own record lists doubts.", "rev-vdW-DF2": -1.15, "r²SCAN+rVV10": -1.49, "optB88-vdW": -1.24, "RPBE": 0.92}, {"member": "CH3*, 6 in the cell, or 5.7 a nm²", "note": "Its own record lists doubts. ", "rev-vdW-DF2": -0.65, "r²SCAN+rVV10": -0.95, "optB88-vdW": -0.95, "RPBE": 0.95}, {"member": "H*, 8 in the cell, or 7.6 a nm²", "note": "Its own record lists doubts. ", "rev-vdW-DF2": -1.79, "r²SCAN+rVV10": -2.12, "optB88-vdW": -1.83, "RPBE": -0.27}, {"member": "Si*, 14 in the cell, or 13.4 a nm²", "note": "Its own record lists doubts.", "rev-vdW-DF2": -2.15, "r²SCAN+rVV10": -2.53, "optB88-vdW": -2.3, "RPBE": -0.64}, {"member": "Ni*, 24 in the cell, or 22.9 a nm²", "note": "On the lowest proposed path DFT couldn't converge this step's saddle, so the barrier is only an estimate, which may be too high or too low. Its own record lists doubts.", "rev-vdW-DF2": -3.33, "r²SCAN+rVV10": -3.37, "optB88-vdW": -3.28, "RPBE": -1.16}], "agreement": {"margin": 0.05, "all methods but RPBE": {"on_each_member's_sign": {"agree": 8, "disagree": 0}, "on_each_pair's_order": {"agree": 27, "disagree": 0, "too_close_to_tell": 1}}, "all methods": {"on_each_member's_sign": {"agree": 4, "disagree": 3, "too_close_to_tell": 1}, "on_each_pair's_order": {"agree": 24, "disagree": 1, "too_close_to_tell": 3}}, "r²SCAN+rVV10 against rev-vdW-DF2": {"on_each_member's_sign": {"agree": 8, "disagree": 0}, "on_each_pair's_order": {"agree": 28, "disagree": 0}, "mean_difference": -0.314, "mean_absolute_difference_as_percent_of_the_mean_size": 16.8, "mean_absolute_difference_in_changes_between_members_as_percent_of_their_mean_size": 14.2}, "optB88-vdW against rev-vdW-DF2": {"on_each_member's_sign": {"agree": 8, "disagree": 0}, "on_each_pair's_order": {"agree": 27, "disagree": 0, "too_close_to_tell": 1}, "mean_difference": -0.0487, "mean_absolute_difference_as_percent_of_the_mean_size": 5.4, "mean_absolute_difference_in_changes_between_members_as_percent_of_their_mean_size": 16.1}, "RPBE against rev-vdW-DF2": {"on_each_member's_sign": {"agree": 4, "disagree": 3, "too_close_to_tell": 1}, "on_each_pair's_order": {"agree": 25, "disagree": 1, "too_close_to_tell": 2}, "mean_difference": 1.83, "mean_absolute_difference_as_percent_of_the_mean_size": 98.3, "mean_absolute_difference_in_changes_between_members_as_percent_of_their_mean_size": 46.0}}}]}